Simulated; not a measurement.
{"subject": "Diffusion of W in place of Si, with one Si vacancy, along the Σ11 (113)[1-10] symmetric tilt boundary of CoSi2 (fluorite)", "series": ["Vacancies, alone or with a guest, diffusing along the Σ11 (113)[1-10] symmetric tilt boundary of CoSi2 (fluorite), in which the moving element changes", "Diffusion of W in place of Si, with one Si vacancy, along grain boundaries of CoSi2 (fluorite), in which the boundary changes"], "method": "Plane-wave PAW r²SCAN, at a cutoff of 510 eV, with no spin–orbit coupling, zero-point energy, tunnelling or entropy. The periodic cell has 180 sites and one defect, 8.4 Å from its images. Its size is fixed, as are the atoms at its second boundary, 12.1 Å away. The perfect crystal's cell has 96 sites, and meshes that are about as dense. A learned potential proposed the defect's forms and the hops between them, some of several atoms at once, within about 4.5 Å of the boundary. An optimiser of ours then relaxed on r²SCAN's forces the forms that might be lowest, and the forms and saddles of the lowest routes, aiming at 0.03 eV/Å, on 4 k-points and with a Gaussian smearing of 0.25 eV. Those runs had no spin. It passed by those of the host's hops that the potential, corrected by the case's DFT results, put about 0.3 eV or more under their route's top. Hops in which atoms pass from site to site in a ring round the cell, or that take an antisite about half its width from the rest of the defect, were left out. Each relaxed hop was traced from end to end, in steps that move no atom by more than about 1 Å, so a short one may have no points but its ends and its top. No frequencies were calculated. Each energy is a single point on 25 k-points, with a search for lower electronic states, extrapolated from a smearing of 0.15 eV. There the program solves a few k-points and interpolates to the rest, and the search's trials take a coarser mesh. The other methods are such single points on r²SCAN's deciding structures, on 25 k-points, scaled to their own volume of CoSi2: PBEsol (390 eV, lengths × 0.9993) and RPBE (390 eV, lengths × 1.0144). Lengths, charges and moments are r²SCAN's. A route is a chain of hops that carries W on without end, at least partly along the named direction, and its migration barrier is its highest point over that defect's lowest form. A guest and its vacancy or extra atom travel together, within about half the cell's width, so routes on which they part are left out. Of the host's atoms only Si was sent from site to site, so forms and routes with antisites weren't sought, though any that turned up count. They could raise or lower the barrier. Each migration barrier counts from the lowest state in its own cell, so where the boundary binds the mover it can have a higher one than the crystal and still carry more.", "known_errors": "In random cases without a gap, a second search, twice as hard and on another potential, changed the easiest direction's value by 0.03 eV on average (2% of the mean value), and by over 0.1 eV in 4 of 32, and the other direction's by 0.02 eV on average (1% of the mean value), and by over 0.1 eV in 3 of 32. In tests, mostly of metals' grain boundaries, a new search in a cell of about twice the area changed the easiest direction's value by 0.15 eV on average (8% of the mean value), and by over 0.1 eV in 7 of 12, and the other direction's by 0.13 eV on average (6% of the mean value), and by over 0.1 eV in 3 of 11. One ordered boundary or interface at 0 K isn't a real one, which is more disordered and has many routes. ", "lab_check": "Too few measurements could be compared to pass or fail our migration barriers in conducting compounds. The mean error of r²SCAN was 1.56 eV for 3 loosely measured activation energies of guests in films of TiN (205% of their size, with all of ours too high). Such measurements disagree widely, and a film may have open gaps between its grains.", "clean_boundary": {"method": "r²SCAN", "crystal": "fluorite", "sigma": 11, "disorientation_deg": 50.48, "energy_J_m2": 1.024, "excess_volume_A": 0.06, "roomiest_hole_radius_A": 2.29, "roomiest_hole_radius_in_the_bulk_A": 2.3, "repeat_in_coincidence_cells": 2, "found_by": "A search of 2,272 trials on interatomic potentials, ranked by the learned PET-MAD, varied the grains' slide, the boundary's number of atoms and its repeat, at the crystal's composition. r²SCAN relaxed the lowest candidates, and this is the lowest of those that ended soundly, or the simplest that ties with it."}, "doubts": ["At the boundary a lone Si vacancy's lowest form has antisites in r²SCAN. Those weren't sought systematically beside the guest, so the pair may be only metastable, and its values don't compare with that vacancy's.", "Some of these results are doubtful; see the notes after them."], "in_the_perfect_crystal": [{"defect": "W in place of Si, with one Si vacancy", "searched": {"PET-MAD": {"starts": 109, "forms": 22, "paths": 103}, "r²SCAN": {"forms": 11, "paths": 8, "further_tops_looked_at": 1}}, "forms": [{"form": "A", "W": {"neighbours_A": {"Co": [2.34, 2.34, 2.34, 2.34], "Si": [2.66, 2.66, 2.66, 2.73, 2.73, 2.73]}, "next_atom_beyond_those_A": 3.67, "Voronoi_volume_A3": 14.1, "from_the_nearest_Si_site_A": 0.12, "Bader_charge_e": 0.87}, "emptiest_Si_site_before_it_was_emptied": {"neighbours_A": {"Co": [2.3, 2.3, 2.3, 2.3], "Si": [2.66, 2.66, 2.66, 2.66, 2.66, 2.66]}, "next_atom_beyond_those_A": 3.76, "Voronoi_volume_A3": 13.5}, "nearest_atom_to_that_site_now_A": 2.14, "W_to_that_A": 4.49, "over_the_lowest_form_eV": {"r²SCAN": 0.0}}, {"form": "B", "W": {"neighbours_A": {"Co": [2.38, 2.39, 2.41], "Si": [2.54, 2.55, 2.57, 2.79, 2.82, 2.82]}, "next_atom_beyond_those_A": 3.38, "Voronoi_volume_A3": 15.4, "from_the_nearest_Si_site_A": 0.28, "Bader_charge_e": 0.69}, "emptiest_Si_site_before_it_was_emptied": {"neighbours_A": {"Co": [2.3, 2.3, 2.3, 2.3], "Si": [2.66, 2.66, 2.66, 2.66, 2.66, 2.66]}, "next_atom_beyond_those_A": 3.76, "Voronoi_volume_A3": 13.5}, "nearest_atom_to_that_site_now_A": 2.17, "W_to_that_A": 3.55, "host_atoms_well_off_their_sites": 1, "over_the_lowest_form_eV": {"r²SCAN": 1.45}}, {"form": "C", "W": {"neighbours_A": {"Co": [2.31, 2.52, 2.52], "Si": [2.57, 2.6, 2.85, 2.86, 2.91, 3.05, 3.1]}, "next_atom_beyond_those_A": 3.62, "Voronoi_volume_A3": 16.7, "from_the_nearest_Si_site_A": 0.56, "Bader_charge_e": 0.71}, "emptiest_Si_site_before_it_was_emptied": {"neighbours_A": {"Co": [2.3, 2.3, 2.3, 2.3], "Si": [2.66, 2.66, 2.66, 2.66, 2.66, 2.66]}, "next_atom_beyond_those_A": 3.76, "Voronoi_volume_A3": 13.5}, "nearest_atom_to_that_site_now_A": 2.08, "W_to_that_A": 2.17, "host_atoms_well_off_their_sites": 1, "over_the_lowest_form_eV": {"r²SCAN": 1.85}}], "main_hops": [{"hop": 1, "between_forms": ["one that isn't listed", "one that isn't listed"], "atoms_that_move_A": [["Co", 2.21]], "Co_at_the_top": {"neighbours_A": {"Si": [2.15, 2.15, 2.21]}, "next_atom_beyond_those_A": 2.67, "Voronoi_volume_A3": 14.0, "Bader_charge_e": -0.57, "moment_muB": 1.16}, "top_over_the_lowest_form_eV": {"r²SCAN": 2.37}}, {"hop": 2, "between_forms": ["B", "C"], "atoms_that_move_A": [["Si", 2.38]], "Si_at_the_top": {"neighbours_A": {"Co": [2.27, 2.85], "Si": [2.51, 2.59, 2.82], "W": [2.52]}, "next_atom_beyond_those_A": 3.1, "Voronoi_volume_A3": 16.9, "Bader_charge_e": 0.17}, "top_over_its_two_ends_eV": {"r²SCAN": [1.05, 0.65]}, "top_over_the_lowest_form_eV": {"r²SCAN": 2.5}}], "lowest_route_in_any_direction": {"hops_in_a_repeat": 28, "repeat_A": 5.32, "highest_hop": 2, "migration_barrier_eV": {"r²SCAN": 2.5, "PBEsol": 2.14, "RPBE": 2.19}}}], "at_the_boundary": [{"defect": "W in place of Si, with one Si vacancy", "searched": {"PET-MAD": {"starts": 700, "forms": 366, "paths": 859}, "r²SCAN": {"forms": 47, "paths": 46, "further_tops_looked_at": 40}}, "forms": [{"form": "A", "W": {"height_A": 0.25, "neighbours_A": {"Co": [2.47, 2.52, 2.53, 2.79, 2.96, 2.97], "Si": [2.54, 2.56, 2.76, 2.76, 2.86, 2.92, 3.08]}, "next_atom_beyond_those_A": 3.77, "Voronoi_volume_A3": 14.8, "from_the_nearest_Si_site_A": 0.9}, "emptiest_Si_site_before_it_was_emptied": {"height_A": 1.13, "neighbours_A": {"Co": [2.2, 2.22, 2.46, 2.47], "Si": [2.27, 2.46, 2.52, 2.63, 2.68, 2.71]}, "next_atom_beyond_those_A": 3.42, "Voronoi_volume_A3": 12.1}, "nearest_atom_to_that_site_now_A": 1.38, "W_to_that_A": 1.38, "over_the_lowest_form_eV": {"r²SCAN": 0.0}}, {"form": "B", "W": {"height_A": 1.39, "neighbours_A": {"Co": [2.37, 2.4, 2.44, 2.49], "Si": [2.61, 2.66, 2.68, 2.77, 2.9]}, "next_atom_beyond_those_A": 3.14, "Voronoi_volume_A3": 15.4, "from_the_nearest_Si_site_A": 0.21}, "emptiest_Si_site_before_it_was_emptied": {"height_A": 1.13, "neighbours_A": {"Co": [2.2, 2.22, 2.46, 2.47], "Si": [2.27, 2.46, 2.52, 2.63, 2.68, 2.71]}, "next_atom_beyond_those_A": 3.42, "Voronoi_volume_A3": 12.1}, "nearest_atom_to_that_site_now_A": 1.9, "W_to_that_A": 2.32, "over_the_lowest_form_eV": {"r²SCAN": 1.3}}, {"form": "C", "W": {"height_A": 1.72, "neighbours_A": {"Si": [2.48, 2.48, 2.49, 2.51, 2.52, 2.77, 2.82, 2.84], "Co": [2.7, 3.13, 3.16, 3.2]}, "next_atom_beyond_those_A": 3.6, "Voronoi_volume_A3": 15.0, "from_the_nearest_Si_site_A": 1.48, "moment_muB": 0.02}, "emptiest_Si_site_before_it_was_emptied": {"height_A": 1.13, "neighbours_A": {"Co": [2.2, 2.22, 2.46, 2.47], "Si": [2.27, 2.46, 2.52, 2.63, 2.68, 2.71]}, "next_atom_beyond_those_A": 3.42, "Voronoi_volume_A3": 12.1}, "nearest_atom_to_that_site_now_A": 1.99, "W_to_that_A": 3.73, "host_atoms_well_off_their_sites": 1, "over_the_lowest_form_eV": {"r²SCAN": 2.08}}, {"form": "D", "W": {"height_A": 0.92, "neighbours_A": {"Si": [2.47, 2.49, 2.49, 2.5, 2.51, 2.65, 2.86, 2.96], "Co": [2.75, 2.78, 2.84, 2.85, 2.88]}, "next_atom_beyond_those_A": 3.78, "Voronoi_volume_A3": 14.2, "from_the_nearest_Si_site_A": 2.22}, "emptiest_Si_site_before_it_was_emptied": {"height_A": 1.47, "neighbours_A": {"Co": [2.31, 2.44, 2.44, 2.49], "Si": [2.52, 2.54, 2.55, 2.62, 2.86, 2.95]}, "next_atom_beyond_those_A": 3.57, "Voronoi_volume_A3": 14.2}, "nearest_atom_to_that_site_now_A": 2.24, "W_to_that_A": 2.29, "over_the_lowest_form_eV": {"r²SCAN": 2.29}}, {"form": "E", "W": {"height_A": 1.42, "neighbours_A": {"Co": [2.34, 2.42, 2.44, 2.46], "Si": [2.61, 2.62, 2.63, 2.66, 2.78, 2.92]}, "next_atom_beyond_those_A": 3.56, "Voronoi_volume_A3": 14.5, "from_the_nearest_Si_site_A": 0.07, "moment_muB": -0.0}, "emptiest_Si_site_before_it_was_emptied": {"height_A": 0.04, "neighbours_A": {"Co": [2.28, 2.31, 2.34, 2.4], "Si": [2.57, 2.71, 2.73, 2.78, 2.81, 2.84]}, "next_atom_beyond_those_A": 3.5, "Voronoi_volume_A3": 14.8}, "nearest_atom_to_that_site_now_A": 2.39, "W_to_that_A": 3.85, "over_the_lowest_form_eV": {"r²SCAN": 2.29}}, {"form": "F", "W": {"height_A": 2.34, "neighbours_A": {"Co": [2.39, 2.62, 2.73, 2.79, 2.83, 2.99], "Si": [2.48, 2.48, 2.53, 2.56, 2.74, 2.75, 2.96]}, "next_atom_beyond_those_A": 3.74, "Voronoi_volume_A3": 13.9, "from_the_nearest_Si_site_A": 1.56}, "emptiest_Si_site_before_it_was_emptied": {"height_A": 1.38, "neighbours_A": {"Co": [2.3, 2.42, 2.45, 2.46], "Si": [2.54, 2.57, 2.6, 2.63, 2.86, 2.95]}, "next_atom_beyond_those_A": 3.6, "Voronoi_volume_A3": 14.2}, "nearest_atom_to_that_site_now_A": 2.13, "W_to_that_A": 2.13, "over_the_lowest_form_eV": {"r²SCAN": 2.37}}, {"form": "G", "W": {"height_A": 2.42, "neighbours_A": {"Si": [2.42, 2.44, 2.46, 2.52, 2.55, 2.68, 2.74], "Co": [2.66, 2.69, 2.87, 2.89, 2.93, 3.0]}, "next_atom_beyond_those_A": 3.2, "Voronoi_volume_A3": 13.7, "from_the_nearest_Si_site_A": 1.58}, "emptiest_Si_site_before_it_was_emptied": {"height_A": 1.13, "neighbours_A": {"Co": [2.19, 2.2, 2.4], "Si": [2.27, 2.49, 2.51, 2.54, 2.72, 2.73]}, "next_atom_beyond_those_A": 3.45, "Voronoi_volume_A3": 12.7}, "nearest_atom_to_that_site_now_A": 1.93, "W_to_that_A": 3.87, "host_atoms_well_off_their_sites": 1, "over_the_lowest_form_eV": {"r²SCAN": 2.38}}, {"form": "H", "W": {"height_A": 2.59, "neighbours_A": {"Si": [2.46, 2.47, 2.48, 2.49, 2.53, 2.54, 2.55], "Co": [2.56, 2.6, 2.66, 2.67, 2.8, 2.97]}, "next_atom_beyond_those_A": 4.13, "Voronoi_volume_A3": 12.6, "from_the_nearest_Si_site_A": 1.79}, "emptiest_Si_site_before_it_was_emptied": {"height_A": 1.13, "neighbours_A": {"Co": [2.21, 2.22, 2.53], "Si": [2.24, 2.51, 2.53, 2.62, 2.77, 2.78]}, "next_atom_beyond_those_A": 3.57, "Voronoi_volume_A3": 13.5}, "nearest_atom_to_that_site_now_A": 2.21, "W_to_that_A": 3.9, "over_the_lowest_form_eV": {"r²SCAN": 2.4}}, {"form": "I", "W": {"height_A": 1.47, "neighbours_A": {"Co": [2.31, 2.43, 2.5, 2.52], "Si": [2.63, 2.66, 2.67, 2.85, 2.9]}, "next_atom_beyond_those_A": 3.5, "Voronoi_volume_A3": 16.2, "from_the_nearest_Si_site_A": 0.14}, "emptiest_Si_site_before_it_was_emptied": {"height_A": 2.4, "neighbours_A": {"Co": [2.23, 2.31, 2.32, 2.34, 2.55], "Si": [2.54, 2.67, 2.67, 2.68, 2.81, 2.82]}, "next_atom_beyond_those_A": 3.57, "Voronoi_volume_A3": 13.0}, "nearest_atom_to_that_site_now_A": 2.14, "W_to_that_A": 2.41, "over_the_lowest_form_eV": {"r²SCAN": 2.54}}], "main_hops": [{"hop": 1, "between_forms": ["G", "C"], "atoms_that_move_A": [["W", 1.68], ["Si", 1.66]], "W_at_the_top": {"height_A": 1.98, "neighbours_A": {"Si": [2.41, 2.46, 2.52, 2.63, 2.76, 2.84, 2.91], "Co": [2.65, 2.8, 2.84, 2.99]}, "next_atom_beyond_those_A": 3.17, "Voronoi_volume_A3": 14.8, "moment_muB": 0.02}, "top_over_its_two_ends_eV": {"r²SCAN": [0.56, 0.86]}, "top_over_the_lowest_form_eV": {"r²SCAN": 2.94}}, {"hop": 2, "between_forms": ["H", "one that isn't listed"], "atoms_that_move_A": [["Si", 2.99]], "Si_at_the_top": {"height_A": 0.48, "neighbours_A": {"Co": [2.2, 2.26, 2.7], "Si": [2.33, 2.51, 2.63], "W": [2.53]}, "next_atom_beyond_those_A": 2.95, "Voronoi_volume_A3": 15.6}, "top_over_the_lowest_form_eV": {"r²SCAN": 3.06}}, {"hop": 3, "between_forms": ["H", "F"], "atoms_that_move_A": [["Si", 3.03]], "Si_at_the_top": {"height_A": 0.47, "neighbours_A": {"Co": [2.22, 2.26, 2.79], "Si": [2.3, 2.52, 2.68], "W": [2.53]}, "next_atom_beyond_those_A": 2.96, "Voronoi_volume_A3": 15.8}, "top_over_its_two_ends_eV": {"r²SCAN": [0.7, 0.74]}, "top_over_the_lowest_form_eV": {"r²SCAN": 3.1}}, {"hop": 4, "between_forms": ["D", "B"], "atoms_that_move_A": [["W", 2.41]], "W_at_the_top": {"height_A": 1.06, "neighbours_A": {"Co": [2.36, 2.38, 2.48], "Si": [2.54, 2.56, 2.7, 2.73, 2.84, 2.89]}, "next_atom_beyond_those_A": 3.38, "Voronoi_volume_A3": 15.2, "moment_muB": 0.01}, "top_over_its_two_ends_eV": {"r²SCAN": [1.1, 2.09]}, "top_over_the_lowest_form_eV": {"r²SCAN": 3.39}}, {"hop": 5, "between_forms": ["I", "E"], "atoms_that_move_A": [["Si", 2.58]], "Si_at_the_top": {"height_A": 0.73, "neighbours_A": {"Co": [2.19, 2.19, 2.32]}, "next_atom_beyond_those_A": 2.63, "Voronoi_volume_A3": 16.9, "moment_muB": -0.0}, "top_over_its_two_ends_eV": {"r²SCAN": [0.87, 1.12]}, "top_over_the_lowest_form_eV": {"r²SCAN": 3.41}}], "lowest_route_along_[1-10]": {"hops_in_a_repeat": 16, "repeat_A": {"[1-10]": 7.52, "[33-2]": 0.0}, "highest_hop": 3, "migration_barrier_eV": {"r²SCAN": 3.1, "PBEsol": 3.0, "RPBE": 2.6}}, "lowest_route_along_[33-2]": {"hops_in_a_repeat": 16, "repeat_A": {"[1-10]": 1.88, "[33-2]": 6.23}, "highest_hop": 5, "migration_barrier_eV": {"r²SCAN": 3.41, "PBEsol": 3.38, "RPBE": 2.94}}}], "result": {"in the perfect crystal": {"migration_barrier_eV": {"r²SCAN": 2.5, "PBEsol": 2.14, "RPBE": 2.19}}, "along [1-10]": {"migration_barrier_eV": {"r²SCAN": 3.1, "PBEsol": 3.0, "RPBE": 2.6}}, "along [33-2]": {"migration_barrier_eV": {"r²SCAN": 3.41, "PBEsol": 3.38, "RPBE": 2.94}}, "segregation_energy_eV_negative_if_bound": {"r²SCAN": -2.38, "PBEsol": -2.41, "RPBE": -1.94}, "easiest_top_over_the_lowest_state_in_the_perfect_crystal_eV": {"r²SCAN": 0.73, "PBEsol": 0.59, "RPBE": 0.66}, "easiest_direction_less_the_perfect_crystal_eV": {"r²SCAN": 0.6, "PBEsol": 0.87, "RPBE": 0.42}, "agreement": "The methods agree on the sign. In r²SCAN, PBEsol and RPBE the migration barrier is higher along the boundary. They span 0.45 eV, or 52% of the largest.", "with_the_segregation_energy_counted": {"about": "That difference plus the segregation energy is the change in the activation energy of the flux that this defect carries, while it's dilute and in equilibrium with the perfect crystal. A strongly bound one soon fills its sites, and then gains less. Another defect may carry more.", "easiest_direction_less_the_perfect_crystal_eV": {"r²SCAN": -1.78, "PBEsol": -1.54, "RPBE": -1.52}, "agreement": "The methods agree on the sign. In r²SCAN, PBEsol and RPBE that flux has a lower activation energy along the boundary. They span 0.26 eV, or 15% of the largest."}, "log10_rates": {"about": "The common logarithm of (kT/h) exp(−E/kT), per second, with that migration barrier as E. The prefactor is assumed, and entropies and correlation are left out, so it may be off by a few powers of ten. It's for a defect that is already there.", "at_100_C": {"easiest direction": {"r²SCAN": -29.0, "PBEsol": -27.6, "RPBE": -22.2, "spread": 6.8}, "perfect crystal": {"r²SCAN": -20.9, "PBEsol": -16.0, "RPBE": -16.7, "spread": 4.9}}, "at_400_C": {"easiest direction": {"r²SCAN": -10.1, "PBEsol": -9.3, "RPBE": -6.3, "spread": 3.8}, "perfect crystal": {"r²SCAN": -5.6, "PBEsol": -2.9, "RPBE": -3.2, "spread": 2.7}}}}, "structures": {"of": "W in place of Si, with one Si vacancy, at the boundary, relaxed in r²SCAN", "cell_A": [[9.3966, 6.233, 0.0], [-5.638, 6.233, 0.0], [0.0, 0.0, 24.167]], "boundary_at_z_A": 12.08, "symbols": "Co Co Co Co Co Co Si Si Si Si Si Si Si Si Si Si Si Si Si Si Si Si Si Si Si Si Co Co Co Co Co Co Co Co Co Co Co Co Co Co Co Co Co Co Co Co Co Co Co Co Co Co Co Co Co Co Co Co Co Co Co Co Co Co Co Co Co Co Co Co Co Co Co Co Co Co Co Co Co Co Si Si Si Si Si Si Si Si Si Si Si Si Si Si Si Si Si Si Si Si Si Si Si Si Si Si Si Si Si Si Si Si Si Si Si Si Si Si Si Si Si Si Si Si Si Si Si Si Si Si Si Si Si Si Si Si Si Si Si Si Si Si Si Si Si Si Si Si Si Si Si Si Si Si Si Si Si Si Si Si Si Si Si Si Si Si Si Si Si Si Si Si Si Si Si Si Si Si W", "lowest_form_A": [[7.51, 2.23, 22.85], [1.81, 0.6, 24.09], [5.7, 0.65, 24.14], [9.39, 8.46, 22.85], [3.69, 6.83, 24.09], [7.58, 6.89, 24.14], [5.77, 3.02, 0.04], [1.75, 3.0, 0.04], [3.74, 4.72, 1.1], [7.53, 4.78, 1.14], [3.75, 0.21, 1.38], [7.53, 0.15, 1.49], [1.9, 6.19, 22.57], [3.75, 0.09, 22.69], [7.52, 4.69, 23.04], [3.75, 4.53, 23.04], [7.65, 9.26, 0.04], [3.63, 9.23, 0.04], [5.62, 10.95, 1.1], [9.41, 11.02, 1.14], [5.63, 6.44, 1.38], [9.41, 6.39, 1.49], [3.78, 12.42, 22.57], [5.63, 6.33, 22.69], [9.4, 10.92, 23.04], [5.63, 10.76, 23.04], [5.64, 4.11, 2.04], [1.87, 4.05, 2.06], [3.76, 1.2, 3.46], [7.51, 1.21, 3.5], [3.75, 4.62, 5.28], [7.52, 4.63, 5.3], [1.88, 1.73, 6.76], [5.62, 1.74, 6.8], [5.63, 5.16, 8.53], [1.87, 5.15, 8.56], [7.52, 2.31, 10.0], [3.68, 2.28, 10.08], [1.88, 3.98, 10.84], [7.56, 5.6, 12.02], [3.72, 5.63, 12.06], [3.7, 2.12, 13.99], [7.52, 2.19, 14.14], [5.63, 5.01, 15.53], [1.88, 5.01, 15.55], [5.62, 1.61, 17.31], [1.88, 1.61, 17.28], [7.52, 4.5, 18.79], [3.76, 4.47, 18.84], [3.76, 1.05, 20.58], [7.51, 1.07, 20.58], [1.85, 3.91, 22.08], [5.66, 3.96, 22.09], [7.52, 10.34, 2.04], [3.75, 10.28, 2.06], [5.64, 7.43, 3.47], [9.4, 7.44, 3.5], [5.64, 10.85, 5.28], [9.39, 10.86, 5.3], [3.75, 7.97, 6.74], [7.53, 7.98, 6.8], [7.51, 11.41, 8.57], [3.79, 11.4, 8.58], [9.46, 8.54, 10.08], [5.62, 8.46, 10.0], [3.75, 10.19, 10.78], [9.44, 11.89, 12.03], [5.58, 11.63, 12.07], [5.64, 8.31, 14.14], [9.45, 8.4, 14.0], [7.51, 11.27, 15.49], [3.78, 11.27, 15.52], [7.54, 7.85, 17.3], [3.76, 7.84, 17.34], [9.4, 10.73, 18.78], [5.64, 10.72, 18.82], [5.64, 7.29, 20.58], [9.4, 7.3, 20.58], [3.73, 10.14, 22.07], [7.54, 10.2, 22.09], [5.64, 1.8, 2.3], [1.88, 1.76, 2.3], [3.77, 3.49, 3.29], [7.51, 3.49, 3.31], [1.87, 5.18, 4.07], [5.64, 5.19, 4.08], [1.88, 0.64, 4.75], [5.63, 0.65, 4.76], [3.76, 2.31, 5.57], [7.5, 2.32, 5.58], [1.88, 4.04, 6.48], [5.63, 4.04, 6.47], [3.74, 5.72, 7.28], [7.54, 5.72, 7.3], [7.51, 1.17, 7.97], [3.73, 1.18, 8.02], [1.87, 2.81, 8.76], [5.59, 2.87, 8.77], [7.46, 4.62, 9.72], [3.82, 4.57, 9.72], [7.48, 0.04, 10.53], [5.64, 6.12, 10.62], [5.61, 1.7, 10.96], [3.75, 3.32, 12.08], [7.6, 3.23, 12.12], [5.66, 1.52, 13.19], [3.68, -0.16, 13.42], [5.65, 6.01, 13.46], [1.87, 6.08, 13.56], [3.76, 4.43, 14.36], [7.53, 4.49, 14.34], [5.6, 2.74, 15.33], [1.88, 2.71, 15.22], [7.52, 1.03, 16.12], [3.75, 1.05, 16.06], [7.53, 5.59, 16.78], [3.76, 5.58, 16.82], [5.63, 3.91, 17.62], [1.88, 3.9, 17.6], [7.51, 2.18, 18.5], [3.75, 2.17, 18.5], [5.64, 0.51, 19.31], [1.87, 0.51, 19.3], [1.87, 5.04, 20.02], [5.65, 5.05, 20.02], [7.51, 3.39, 20.75], [3.76, 3.34, 20.82], [1.95, 1.62, 21.76], [5.56, 1.65, 21.77], [7.52, 8.03, 2.3], [3.76, 8.0, 2.3], [5.65, 9.72, 3.29], [9.38, 9.72, 3.31], [3.76, 11.42, 4.07], [7.52, 11.42, 4.08], [3.76, 6.87, 4.74], [7.52, 6.89, 4.77], [5.65, 8.54, 5.57], [9.4, 8.55, 5.58], [3.76, 10.29, 6.47], [7.51, 10.29, 6.49], [5.64, 11.95, 7.28], [9.39, 11.96, 7.3], [9.42, 7.41, 8.02], [5.63, 7.4, 7.96], [3.77, 9.07, 8.7], [7.55, 9.11, 8.79], [9.3, 10.85, 9.76], [5.73, 10.78, 9.76], [9.55, 6.31, 10.64], [7.41, 12.46, 10.68], [3.76, 7.77, 10.95], [7.54, 7.87, 10.94], [5.57, 9.34, 12.12], [9.39, 9.58, 12.08], [7.52, 7.71, 13.18], [3.75, 7.7, 13.23], [3.83, 12.35, 13.5], [5.64, 10.63, 14.33], [9.38, 10.71, 14.34], [7.55, 8.98, 15.32], [3.78, 8.98, 15.37], [9.41, 7.3, 16.05], [5.64, 7.26, 16.15], [9.38, 11.82, 16.77], [5.65, 11.81, 16.79], [7.51, 10.16, 17.6], [3.77, 10.15, 17.61], [9.41, 8.42, 18.49], [5.66, 8.41, 18.51], [7.53, 6.74, 19.31], [3.75, 6.73, 19.33], [3.76, 11.29, 20.02], [7.52, 11.28, 20.02], [9.39, 9.62, 20.74], [5.64, 9.58, 20.81], [3.83, 7.86, 21.75], [7.44, 7.88, 21.77], [1.87, 1.62, 12.33]], "top_of_the_easiest_route_A": [[7.51, 2.23, 22.85], [1.81, 0.6, 24.09], [5.7, 0.65, 24.14], [9.39, 8.46, 22.85], [3.69, 6.83, 24.09], [7.58, 6.89, 24.14], [5.77, 3.02, 0.04], [1.75, 3.0, 0.04], [3.74, 4.72, 1.1], [7.53, 4.78, 1.14], [3.75, 0.21, 1.38], [7.53, 0.15, 1.49], [1.9, 6.19, 22.57], [3.75, 0.09, 22.69], [7.52, 4.69, 23.04], [3.75, 4.53, 23.04], [7.65, 9.26, 0.04], [3.63, 9.23, 0.04], [5.62, 10.95, 1.1], [9.41, 11.02, 1.14], [5.63, 6.44, 1.38], [9.41, 6.39, 1.49], [3.78, 12.42, 22.57], [5.63, 6.33, 22.69], [9.4, 10.92, 23.04], [5.63, 10.76, 23.04], [5.64, 4.11, 2.03], [1.87, 4.04, 2.06], [3.77, 1.2, 3.46], [7.52, 1.21, 3.49], [3.77, 4.62, 5.26], [7.52, 4.62, 5.27], [1.9, 1.74, 6.75], [5.65, 1.76, 6.77], [5.64, 5.19, 8.5], [1.89, 5.17, 8.53], [7.56, 2.34, 10.01], [3.75, 2.26, 10.06], [1.93, 3.98, 10.76], [7.61, 5.66, 11.99], [3.77, 5.64, 12.02], [3.75, 2.27, 14.08], [7.52, 2.21, 14.1], [5.63, 5.11, 15.51], [1.86, 5.07, 15.54], [5.63, 1.63, 17.25], [1.86, 1.64, 17.33], [7.5, 4.5, 18.8], [3.76, 4.49, 18.83], [3.77, 1.07, 20.58], [7.5, 1.08, 20.57], [1.85, 3.91, 22.08], [5.66, 3.96, 22.09], [7.52, 10.34, 2.03], [3.75, 10.28, 2.06], [5.64, 7.44, 3.45], [9.4, 7.44, 3.49], [5.64, 10.85, 5.25], [9.41, 10.86, 5.26], [3.76, 7.97, 6.74], [7.52, 7.98, 6.76], [7.53, 11.4, 8.45], [3.76, 11.39, 8.51], [9.43, 8.55, 9.96], [5.63, 8.53, 10.0], [3.78, 10.24, 10.78], [9.53, 11.68, 11.96], [5.58, 11.88, 11.98], [5.65, 8.38, 14.11], [9.41, 8.35, 14.16], [7.53, 11.27, 15.64], [3.75, 11.25, 15.55], [7.51, 7.86, 17.35], [3.76, 7.86, 17.34], [9.4, 10.72, 18.84], [5.63, 10.73, 18.86], [5.64, 7.3, 20.59], [9.4, 7.3, 20.59], [3.73, 10.14, 22.08], [7.54, 10.2, 22.1], [5.64, 1.8, 2.29], [1.89, 1.76, 2.29], [3.77, 3.49, 3.28], [7.5, 3.49, 3.29], [1.89, 5.19, 4.05], [5.64, 5.19, 4.07], [1.9, 0.64, 4.74], [5.64, 0.65, 4.75], [3.78, 2.32, 5.55], [7.52, 2.32, 5.56], [1.89, 4.05, 6.45], [5.64, 4.04, 6.48], [3.75, 5.73, 7.26], [7.53, 5.73, 7.26], [7.5, 1.18, 7.99], [3.79, 1.2, 7.99], [1.94, 2.85, 8.7], [5.64, 2.85, 8.84], [7.43, 4.6, 9.7], [3.86, 4.59, 9.72], [5.67, 6.18, 10.58], [1.86, 1.56, 10.94], [7.35, 0.12, 10.54], [3.68, 3.32, 12.1], [7.61, 3.26, 12.09], [1.88, 1.41, 13.24], [5.66, 6.07, 13.43], [1.94, 6.07, 13.35], [3.74, 4.54, 14.33], [7.51, 4.49, 14.32], [5.64, 2.91, 15.27], [1.88, 2.8, 15.34], [7.59, 1.09, 16.16], [3.65, 1.09, 16.14], [7.51, 5.61, 16.8], [3.76, 5.6, 16.81], [5.63, 3.94, 17.6], [1.89, 3.93, 17.63], [7.5, 2.21, 18.5], [3.77, 2.19, 18.51], [5.64, 0.53, 19.3], [1.87, 0.52, 19.33], [1.88, 5.06, 20.04], [5.64, 5.06, 20.04], [7.5, 3.39, 20.76], [3.76, 3.36, 20.82], [1.95, 1.62, 21.76], [5.56, 1.65, 21.78], [7.52, 8.03, 2.29], [3.76, 8.0, 2.29], [5.65, 9.72, 3.27], [9.39, 9.72, 3.29], [3.76, 11.42, 4.05], [7.53, 11.43, 4.06], [3.77, 6.87, 4.73], [7.51, 6.88, 4.74], [5.64, 8.54, 5.55], [9.41, 8.55, 5.56], [3.76, 10.28, 6.44], [7.52, 10.27, 6.42], [5.63, 11.96, 7.25], [9.43, 11.96, 7.25], [9.41, 7.41, 7.94], [5.64, 7.42, 7.96], [3.74, 9.08, 8.69], [7.52, 9.12, 8.73], [9.34, 10.83, 9.68], [5.73, 10.84, 9.68], [9.39, 6.28, 10.48], [7.55, 12.4, 10.43], [3.76, 7.79, 10.92], [7.54, 7.95, 10.95], [5.55, 9.49, 12.12], [9.54, 9.38, 12.1], [7.54, 7.74, 13.18], [3.76, 7.76, 13.19], [7.96, 13.2, 12.55], [3.78, 12.28, 13.53], [5.69, 10.72, 14.37], [9.31, 10.55, 14.29], [7.5, 8.99, 15.37], [3.77, 9.01, 15.34], [9.38, 7.26, 16.16], [5.64, 7.32, 16.14], [9.43, 11.81, 16.93], [5.62, 11.81, 16.83], [7.5, 10.15, 17.66], [3.76, 10.16, 17.64], [9.39, 8.42, 18.53], [5.63, 8.43, 18.53], [7.52, 6.74, 19.34], [3.75, 6.75, 19.33], [3.74, 11.29, 20.04], [7.52, 11.29, 20.05], [9.39, 9.62, 20.77], [5.64, 9.59, 20.83], [3.82, 7.86, 21.76], [7.44, 7.88, 21.79], [5.59, 0.49, 14.65]]}, "notes_on_the_results": {"doubts": ["For W in place of Si, with one Si vacancy, in the perfect crystal: its route in any direction passes a form with an atom on another element's site, and such routes weren't sought systematically."]}, "run_times": ["search for forms and paths on the learned potential PET-MAD, 4 runs (95 to 179 atoms): 30 to 11,585 s each on 16 vCPUs (AMD EPYC, AMD EPYC 9755).", "r²SCAN relaxations of forms, paths and saddles in the DFT code, 41 runs (95 to 179 atoms): 12 to 308 s each on one H100.", "force constants on the learned potential PET-MAD, from which DFT's optimiser starts, 30 runs (95 to 179 atoms): 45 to 549 s each on 8 vCPUs (AMD EPYC, AMD EPYC 9755, Intel Xeon).", "search for forms and paths on the learned potential PET-MAD, 30 runs (95 to 179 atoms): 2 to 4,250 s each on 8 vCPUs (AMD EPYC, AMD EPYC 9755, Intel Xeon).", "r²SCAN single point, with a search for lower electronic states, in the DFT code, 16 runs (95 to 180 atoms): 38 to 119 s each on one H100.", "PBEsol stresses of the perfect crystal, for its lattice, in the DFT code (3 atoms): 6 s on 16 vCPUs (AMD EPYC).", "PBEsol single point, with a search for lower electronic states, in the DFT code, 6 runs (179 to 180 atoms): 24 to 32 s each on one H100.", "RPBE stresses of the perfect crystal, for its lattice, in the DFT code (3 atoms): 6 s on 16 vCPUs (AMD EPYC).", "RPBE single point, with a search for lower electronic states, in the DFT code, 5 runs (179 atoms): 24 to 37 s each on one H100.", "RPBE single point, with a search for lower electronic states, in the DFT code (180 atoms): 26 s on one H200.", "r²SCAN relaxations of forms, paths and saddles in the DFT code, 6 runs (95 atoms): 123 to 691 s each on 8 vCPUs (AMD EPYC 9755).", "r²SCAN single point, with a search for lower electronic states, in the DFT code, 5 runs (95 to 96 atoms): 340 to 878 s each on 8 vCPUs (AMD EPYC, AMD EPYC 9755).", "r²SCAN single point, with a search for lower electronic states, in the DFT code, in which at least one calculation stopped for want of memory (95 atoms): 1,095 s on 8 vCPUs (AMD EPYC 9755).", "PBEsol single point, with a search for lower electronic states, in the DFT code, 3 runs (95 to 96 atoms): 149 to 263 s each on 8 vCPUs (AMD EPYC, AMD EPYC 9755).", "RPBE single point, with a search for lower electronic states, in the DFT code, 3 runs (95 to 96 atoms): 137 to 292 s each on 8 vCPUs (AMD EPYC, AMD EPYC 9755)."]}